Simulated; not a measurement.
{"formula": "In2S3", "space_group": "Cm", "property": "spontaneous polarisation and its reversal", "method": {"name": "r²SCAN+rVV10, by the Berry phase along a path from a relaxed non-polar structure, at 0 K", "program": "The DFT code, with our own scripts for that structure, the path, the branch and the barrier", "known_error": "In our tests on 22 ferroelectric phases, the polarisation at 0 K was typically 28% from the one measured at finite temperature and usually too high, by half or more in all five with barriers under 5 meV per atom. At worst it was 6.6 times the measured one in SrBi₂Ta₂O₉ and 3.5 times in Sn₂P₂S₆, or 1.9 and 2.3 times other published values, which we took up only after seeing those misses. No measurement tests the barrier or the field."}, "notes": ["The polarisation is the change from the reference, a non-polar structure halfway to the reversed crystal, on the one branch that the Berry phase follows over 5 points of a path from there to the crystal, which are interpolated and not relaxed. It is the charge that this route carries, and one that moves other atoms, or turns whole molecules, can give another size or the opposite sign.", "The components add as vectors along the cell's oblique axes, and so aren't projections.", "The reference was relaxed with its symmetry held, and is given with its own axes, origin and order of sites.", "The shifts of the crystal's sites run from the reference to the crystal, and are measured from the mean of the S atoms.", "The reference is the top of the path. Another route could be easier.", "The ideal field comes from the path's steepest slope of the energy against the polarisation, with the whole crystal turning over at once. Real crystals switch at far lower fields, by moving the walls between domains, if they don't break down first.", "References were sought only in the crystal's primitive cell. An antipolar order that needs a larger cell wasn't tried, and could lie far lower, even below the crystal.", "The remaining notes are on the crystal's structure and ground state.", "The gap in r²SCAN+rVV10 is typically 20 to 30% too narrow, by our tests."], "caution": "Some of these results are doubtful; see the notes after them.", "structure": {"cell": {"a": 6.677, "b": 3.782, "c": 9.303, "beta": 104.37}, "sites": [["In", "2a", 0, 0, 0], ["In", "2a", 0.182, 0, 0.5982], ["S", "2a", 0.3723, 0, 0.1347], ["S", "2a", 0.5312, 0, 0.799], ["S", "2a", 0.8062, 0, 0.4641]], "relaxed_in": "r²SCAN+rVV10", "starting_structure": "a calculated one from the Alexandria database"}, "values": {"spontaneous_polarisation_μC_per_cm2": 17.5, "switching_barrier_upper_bound_meV_per_atom": 4.9, "polar_well_depth_upper_bound_meV_per_atom": 4.9, "ideal_switching_field_upper_bound_MV_per_cm": 3.0, "its_components_along_the_axes_μC_per_cm2": {"a": 17.3, "c": -0.5}, "quanta_between_branches_μC_per_cm2": {"a": 94.0, "c": 131}, "shifts_along_the_polarisation_Å": {"In1": 0.2, "In2": 0.08, "S1": 0.16, "S2": -0.26, "S3": 0.1}, "reference_band_gap_eV": 0.96, "reference_energy_above_the_crystal_meV_per_atom": 4.9, "reference_structure": {"space_group": "R-3m", "cell": {"a": 3.801, "c": 26.878}, "sites": [["In", "6c", 0, 0, 0.3995], ["S", "3a", 0, 0, 0], ["S", "6c", 0, 0, 0.2217]]}}, "ground_state": {"method": "r²SCAN+rVV10", "program": "dft", "energy_above_hull_meV_per_atom": 27, "magnetic_order": "none"}, "notes_on_the_results": {"notes": ["Those differ slightly, which adds to the error of any difference between the runs, and can by itself fail a check.", "The path has a gap at every point that was calculated.", "The search went on to far references, which take a large shear, or a shift of over 1.2 Å for some atom or 0.56 Å as a root mean square, but any that DFT was given couldn't be relaxed, or changed too far as it relaxed.", "Of three far references that were found, DFT was given only the nearest two.", "The remaining notes are on the crystal's structure and ground state.", "The crystal lies 27 meV per atom above another structure of this formula, a measured one (COD 4000813) in space group I4_1/amd."]}, "run_times": {"this_property": ["r²SCAN+rVV10 relaxation (5 atoms, 100 k-points, 6 steps): 19 s on 4 vCPUs (Intel Xeon).", "r²SCAN+rVV10 relaxation, 8 runs (5 atoms): from 6 s (192 k-points, 5 steps) to 15 s (360 k-points, 4 steps) on 16 vCPUs (Intel Xeon), summing to 85 s.", "r²SCAN+rVV10 single point with band energies (5 atoms, 192 k-points, bands at 288 k-points): 11 s on 16 vCPUs (Intel Xeon).", "r²SCAN+rVV10 single point with band energies (5 atoms, 192 k-points, bands at 69 k-points): 7 s on 4 vCPUs (Intel Xeon).", "r²SCAN+rVV10 single point with Berry-phase polarisation (5 atoms, 11×11×11 k-mesh): 29 s on 16 vCPUs (Intel Xeon).", "r²SCAN+rVV10 single point with Berry-phase polarisation, 4 runs (5 atoms, 11×11×11 k-mesh): 10 to 20 s each on 16 vCPUs (Intel Xeon), summing to 68 s.", "The learned potential PET-OMat, screening of polarisation-switching paths (5 atoms, 3 paths): 21 s on 4 vCPUs (AMD EPYC).", "Together these used 55 vCPU-minutes."]}}